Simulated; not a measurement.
{"formula": "Mg1.857Pd0.143Si", "space_group": "Fm-3m", "property": "random alloy", "of": {"alloy": "(Mg1-xPdx)2Si", "x": 0.071}, "method": {"name": "r²SCAN on a special quasirandom cell of 63 atoms, at 0 K and without the entropy of mixing", "program": "The DFT code, and icet 4.0 for the arrangement", "known_error": "We have no test on such alloys, and in our tests on eight alloys of two metals, the mixing energy missed the measured or fitted one by 17 meV per atom on average, and by 48 in Cu–Au."}, "notes": ["The cell holds only 3 Pd atoms, so it is a rough stand-in for a random alloy.", "The distances are means over each shared site's 4 nearest atoms.", "The formation energy is relative to hcp Mg, fcc Pd (ferromagnetic in r²SCAN, unlike the real metal; the moments lower that metal by about 10 meV per Pd atom) and diamond Si."], "caution": "Some of these results are doubtful; see the notes after them.", "values": {"mixing_energy_meV_per_atom": 45.2, "interaction_parameter_eV_per_shared_site": 1.022, "formation_energy_eV_per_atom": -0.188, "net_spin_moment_μB_per_atom": 0.0, "density_g_per_cm3": 2.36, "volume_Å3_per_atom": 20.7, "volume_above_vegards_law_percent": -0.2, "mean_nearest_neighbour_distances_Å": {"Mg–Si": 2.73, "Pd–Si": 2.6}}, "structure": {"cell": {"a": 6.287}, "sites": [[{"Mg": 0.929, "Pd": 0.071}, "8c", 0.25, 0.25, 0.25], ["Si", "4a", 0, 0, 0]], "relaxed_in": "r²SCAN", "starting_structure": "one between the relaxed Mg2Si and Pd2Si, both begun in the structure of Mg2Si, which is a measured one from the Crystallography Open Database"}, "ground_state": {"method": "r²SCAN", "program": "dft", "energy_above_hull_meV_per_atom": 67}, "notes_on_the_results": {"notes": ["The cell has no gap in r²SCAN, so HSE06 wasn't run.", "Among measured and predicted phases the hull is of Mg2Si (Fm-3m), Mg4Pd4Si3 (C2/c) and Si, and lies 22 meV per atom below the end members in this structure, from which the mixing energy is taken.", "The mixing energy takes the end members on the cell's own k-points, and would be 44.8 meV per atom with them on their usual meshes. In our tests on small cells of metals, the k-points left errors of up to 4 meV per atom in the mixing energy.", "Neither end member was found to have moments, and the cell was started with parallel spins on Pd. Another cell, which was started without spin, gave a mixing energy of 45.2 meV per atom, at x = 0.0714. No other start was tried, so a lower state may exist.", "The cell ended with next to no moment.", "The structure is the supercell's average, in Mg2Si's symmetry, and the atoms lie up to 0.38 Å from its sites. A learned potential took the relaxation's first steps, and DFT finished it."]}, "run_times": {"this_property": ["r²SCAN single point, 2 runs (3 atoms): 4 s (5×5×5 k-mesh, spin-polarised) and 4 s (9×9×9 k-mesh) on 4 vCPUs (Intel Xeon).", "r²SCAN relaxation (3 atoms, 7×7×7 k-mesh, 4 steps): 5 s on 4 vCPUs (Intel Xeon).", "r²SCAN single point with band energies, 4 runs (3 atoms, 7×7×7 k-mesh): from 2 s (bands at 8 k-points) to 6 s (bands at 17 k-points) on 4 vCPUs (Intel Xeon), summing to 16 s.", "The learned potential PET-MAD, first guess at the structure, which DFT may not use (3 atoms): 12 s on 4 vCPUs (AMD EPYC).", "r²SCAN single point, 7 runs (3 atoms): from 4 s (6×6×6 k-mesh, spin-polarised) to 30 s (1,680 k-points) on 4 vCPUs (AMD EPYC), summing to 82 s.", "r²SCAN single point, 2 runs (63 atoms, 80 k-points): 91 s to 1.9 min each on 16 vCPUs (AMD EPYC).", "r²SCAN relaxation, 4 runs (3 atoms): from 5 s (7×7×7 k-mesh, 2 steps) to 15 s (17×17×17 k-mesh, 5 steps) on 4 vCPUs (AMD EPYC), summing to 33 s.", "r²SCAN relaxation, 3 runs (63 atoms, 36 k-points, 5 steps): from 2.2 min to 4.5 min (spin-polarised) on 16 vCPUs (AMD EPYC), summing to 11 min.", "r²SCAN single point with band energies (3 atoms, 1,024 k-points, bands at 145 k-points): 6 s on 4 vCPUs (AMD EPYC).", "The learned potential PET-OMat, relaxations of the shaken end members, with the choice of their supercell (63 atoms): 27 s on 4 vCPUs (AMD EPYC).", "icet and the learned potential PET-OMat, search for a special quasirandom structure, and its relaxation to start DFT from (63 atoms): 28 s on 4 vCPUs (AMD EPYC).", "Together these used 4.0 vCPU-hours.", "Its runs, timed or not, include those on its pure end members."]}}